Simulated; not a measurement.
{"formula": "Ba2AuIn7", "space_group": "P-4m2", "property": "relaxed structure and formation energy", "method": {"name": "r²SCAN", "program": "dft", "known_error": "On alloys and other crystals with few anions or none in our tests, it missed measured formation enthalpies by 0.05 eV per atom and volumes by 1.5% on average. Its competing phases and elements may have used any of our builds. Put on one zero, their energies agreed within 0.13 meV per atom in nine of ten, but about one magnetic run in fifty ended in another state."}, "notes": ["A learned potential took the relaxation's first steps, and DFT finished it. No distortion of lower symmetry was looked for, except any that an order of spins or orbitals brings, so the crystal may be unstable against one.", "The values with spin–orbit coupling rest on a further run, with no atom moved. All the others leave it out.", "The hull is built from a list of measured and predicted phases of these elements, in the same method. Most of those were relaxed by a learned potential and then loosely by DFT, which in a few left the potential's cell as it was.", "In our tests the cohesive energies of 22 transition metals missed by 0.4 eV per atom on average, and a compound carries its elements' errors in proportion.", "The states at the Fermi level are averaged over about 0.1 eV.", "A label such as In1 counts that element's sites, in the structure's order.", "The formation energy is relative to bcc Ba, fcc Au and tetragonal In."], "values": {"formation_energy_eV_per_atom": -0.529, "energy_above_hull_meV_per_atom": 35, "cohesive_energy_eV_per_atom": 2.96, "band_gap_eV": 0.0, "states_at_fermi_level_per_eV_per_atom": 0.34, "unenhanced_sommerfeld_coefficient_mJ_per_K2_per_mol_of_atoms": 0.81, "density_g_per_cm3": 7.26, "volume_Å3_per_atom": 29.16, "magnetic_order": "none", "formation_energy_with_spin_orbit_eV_per_atom": -0.533, "band_gap_with_spin_orbit_eV": 0.0, "states_at_fermi_level_with_spin_orbit_per_eV_per_atom": 0.35, "dimensions_of_bonding": 3, "is_polar": false, "nearest_neighbours_Å": {"In–In": 2.86, "Au–In": 2.87, "Ba–In": 3.77}, "neighbours": {"Ba": "14 In (8 at 3.77, 2 at 3.80 and 4 at 3.96 Å) and 2 Au at 3.80 Å", "Au": "8 In (4 at 2.87 and 4 at 3.49 Å) and 4 Ba at 3.80 Å [distorted cuboctahedron]", "In1": "4 In at 2.87 Å, 4 Au at 3.49 Å and 4 Ba at 3.80 Å [distorted cuboctahedron]", "In2 and In3": "8 In (4 at 2.97 and 4 at 3.49 Å) and 4 Ba at 3.96 Å [distorted cuboctahedron]", "In4": "5 In (1 at 2.86 and 4 at 2.97 Å) and 4 Ba at 3.77 Å", "In5": "3 In (1 at 2.86 and 2 at 2.87 Å), 2 Au at 2.87 Å and 4 Ba at 3.77 Å"}, "lowest_mixture_of_other_formulas": [{"formula": "BaIn4", "space_group": "I4/mmm", "share_of_atoms": 0.5, "formation_energy_eV_per_atom": -0.513, "structure_is_from": "the Materials Project"}, {"formula": "BaAuIn3", "space_group": "I4mm", "share_of_atoms": 0.5, "formation_energy_eV_per_atom": -0.616, "structure_is_by_analogy": true}], "energy_above_that_mixture_meV_per_atom": 35}, "structure": {"cell": {"a": 4.935, "c": 11.973}, "sites": [["Ba", "2g", 0, 0.5, 0.2415], ["Au", "1a", 0, 0, 0], ["In", "1b", 0.5, 0.5, 0], ["In", "1c", 0.5, 0.5, 0.5], ["In", "1d", 0, 0, 0.5], ["In", "2g", 0, 0.5, 0.6386], ["In", "2g", 0, 0.5, 0.8774]], "relaxed_in": "r²SCAN", "before_relaxation": {"source": "a calculated one from the Alexandria database", "space_group": "P-4m2", "cell": {"a": 4.997, "c": 12.036}, "sites": [["Ba", "2g", 0, 0.5, 0.2401], ["Au", "1a", 0, 0, 0], ["In", "1b", 0.5, 0.5, 0], ["In", "1c", 0.5, 0.5, 0.5], ["In", "1d", 0, 0, 0.5], ["In", "2g", 0, 0.5, 0.6393], ["In", "2g", 0, 0.5, 0.8779]]}}, "notes_on_the_results": {"notes": ["Another structure of this formula, one built by analogy with a form of Ca₂AuGa₇, in space group P4mm, lies 34 meV per atom below the crystal. That structure has a formation energy of −0.563 eV per atom and 29.0 Å³ per atom, and is listed with 10 atoms in its primitive cell. On its own mesh of k-points, that structure's gap is zero in r²SCAN.", "The relaxed crystal is itself among the listed phases, one from Alexandria.", "No moments survive from a start with parallel spins."]}, "run_times": {"relaxation_and_ground_state": ["The learned potential PET-MAD, first guess at the structure, which DFT may not use (10 atoms): 9 s on 4 vCPUs (AMD EPYC).", "r²SCAN single point, 4 runs (10 atoms): from 11 s (100 k-points, light settings) to 25 s (294 k-points) on 4 vCPUs (AMD EPYC), summing to 79 s.", "r²SCAN relaxation (10 atoms, 128 k-points, 4 steps): 10 s on 16 vCPUs (AMD EPYC).", "r²SCAN single point with band energies (10 atoms, 144 k-points, bands at 102 k-points): 19 s on 16 vCPUs (AMD EPYC).", "r²SCAN single point with density of states (10 atoms, 72 k-points, 576-point k-mesh for the density of states): 34 s on 4 vCPUs (AMD EPYC).", "r²SCAN+SOC single point with density of states (10 atoms, 72 k-points, 576-point k-mesh for the density of states): 21 s on 16 vCPUs (AMD EPYC).", "Together these used 21 vCPU-minutes."]}}